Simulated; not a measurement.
{"film": "Cu", "face": "Cu(111)", "precursor": "Cu(acac)2", "co_reactants": ["(CH3)3CNH2"], "abbreviations": {"Hacac": "acetylacetone (enol), C5H8O2", "acac": "acetylacetonate, C5H7O2"}, "about": "A calculated cycle of thermal atomic layer deposition (ALD), in growth on one face of the film itself, so it says nothing of nucleation on another material. Its values are calculated, and use a measurement only where they say so. The precursor and the process may never have been tried, and volatility wasn't calculated. * marks an adsorbed species, (g) a gas and (s) a solid. Formulas show which atoms are joined, and no multiple bonds.", "caveat": "In rev-vdW-DF2's tests of this slab with Cl, CO and an adatom, a finer k-mesh than the energies' moved an energy of adsorption by up to 0.02 eV (1.4%), a wider cell (where the site was the same) by 0.03 eV (2.2%), and more held layers by 0.04 eV (3.0%), where the percentages are of those energies' mean size.", "series": ["Thermal ALD on Cu(111) with (CH3)3CNH2, in which the metal's precursor changes", "Thermal ALD on Cu(111) from Cu(acac)2, in which the co-reactant changes", "Thermal ALD from Cu(acac)2 and (CH3)3CNH2, in which the film or its face changes"], "conditions": "Cu(acac)2 at 10 Pa for 2 s, then (CH3)3CNH2 at 100 Pa for 10 s, each followed by 5 s in vacuum.", "method": {"slab": "The slab was cut from the crystal at rev-vdW-DF2's lattice (a = 3.608 Å), and is 6.2 Å thick, with its lowest 50% of atoms held.", "dft": "Plane-wave PAW DFT in our DFT code. Each adsorbed fragment and each step was calculated alone on a slab about 11 to 14 Å wide. Learned potentials proposed poses and paths, and rev-vdW-DF2 gave the structures and the adsorbates' harmonic vibrations. r²SCAN+rVV10, optB88-vdW and RPBE are single points on those. optB88-vdW is close kin to rev-vdW-DF2, so their agreement shows little. RPBE has no dispersion, and can leave a molecule unbound on those structures, which acts as a false barrier to its landing, so its kinetics means little for bulky precursors.", "network": "The steps were listed by rule: the loss of each ligand, the scissions of small fragments, chosen transfers of H and of ligands, and the ways to volatile products. A step outside that list may be faster. A metal complex or silane that any of our cycles doses is taken only in the pose in which it lands, even where a step makes it on the face. Some have a form that is lower by 0.2 to about 2 eV, so such a step can be far too slow. A larger ligand breaks down only by the one or two routes that a rough search with the learned potential PET-MAD found easiest, and takes H in one order. That choice matters: for one Ru precursor, adding other cycles' carbon fragments cut the growth 7 to 600 times, and the precursor's own deposition thousands of times.", "rates": "Harmonic transition-state theory, on the adsorbates' own modes less a saddle's lowest, with those under 50 cm⁻¹ raised to that, and ideal gases with their full entropy. There's no tunnelling, and equivalent paths count once. Diffusion and a molecule's landing in its adsorbed state are assumed to have no barrier. An atom joins or leaves a solid, with no barrier, as a bare adatom. On a flat face a lone one usually lies well above the solid, so the last ligand may leave more easily at a real step or island. A metal atom can also do so with one of the face's O, as at a kink, and in a further run with one halogen. Either can give etching, which may or may not be real. Where DFT's layers of a compound film's own elements, or of Al or Zn, gather into islands, atoms also pass straight between those and the solids, which can speed etching as well as growth, though a step's values are a lone adatom's. Other atoms first have to leave theirs.", "simulation": "Our own mean-field rate equations, with 15 sites a nm² and nothing fitted to measurements, ran from the clean face for up to 100 cycles. Residues can go on building up for thousands, so even a growth that isn't marked as still changing may later fall, or stop. By-products never return, one with a metal, Si or B but no C or H leaves no faster than its vapour pressure in that functional allows (where it isn't also a reactant, and the calculated solids and 100 Pa of O2 can make it up; RPBE's is often many powers of ten above the others', and can give false etching), and the face keeps its structure. In a cycle, residues stay on top and block the face, and a solid that their chemical potentials favour is only noted. The precursor was also run by itself, on the steps that all its cycles on this face share, and once more with its metal's carbides, nitrides, oxides and phosphides free to grow and one atomic layer of the film within reach. Any carbon of its own can also become graphite, with no barrier, in a third such run, and in no other. In those three its own O, and its N except on a nitride, are crowded as its other fragments are. No other solid has a surface of its own, so the model can miss the growth of an oxide that ends a real window. The cycles ended sooner only where they repeated exactly, or were very slow to integrate. Any others are marked as still changing if their deposit varied by over 5% plus 0.005 atoms a nm² in the last 30, unless they swing. A swing's mean can depend on the time steps. Bare foreign adatoms that are under 1e-20 a site name no solid, unless the face also holds islands of them, or bare carbon chains.", "crowding": "A fragment's binding weakens as in DFT's layers of it, or of one with the same two or more atoms other than H, and steeply beyond the densest, which a small cell can make too sharp for a large ligand. Any other, and NH3, is raised by the layer's spreading pressure times its van der Waals footprint, and if it's volatile by at most its binding. Any attraction in DFT's layers is left out, unless single atoms gather into islands. A gas with a calculated vapour pressure counts as volatile above 1e-4 Pa, a sharp switch that can itself start or stop the growth. Only this cycle's own layers lend their curves, so another cycle on this face may crowd the same fragment differently. A molecule that may lie on top of the layer takes almost no room, so one that evaporates slowly can pile up past a layer. A metal complex's saddle is raised as its reactants are, and any other by the mean of its two sides. There are no hydrogen bonds between unlike species, so NH3 and H2O are hindered too much. In 5678 of our rev-vdW-DF2 calculations of a fragment or a saddle in a layer of another, made after this rule was chosen, the mean rise was 0.52 eV, and 0.80 eV by this rule, whose mean error was 0.50 eV (77% of the rises' mean size). 40% of those layers were of O, CO, Cl or F, and 75% on pure metals. A full layer can jam, since a step's products need their whole size in it, which can give a false lack of growth. Growth can be very sensitive to those sizes: making one residue 7% smaller cut one cycle's a hundredfold, and giving fragments that differ only in H their own sizes, in place of one, moved some onsets by over 200 K, in several functionals alike. The model also assumes that H crowds only H, that bare metal atoms crowd only each other, that a co-reactant's own O, N, halogen, Si, B, Al or Zn species crowd only each other (but for O beside a halide or oxide precursor), and that all the rest crowd each other. In DFT's layers those groups do crowd each other. The assumption stands in for a real layer's defects and for reactions on top of it, so the groups' amounts can add up to more than a real face holds. One further run has a single group. Where a layer was calculated in two cells, and its lone fragment binds more strongly in the wider one than in the narrower, that gain is left out, as is any smaller repulsion."}, "checks_against_measurements": ["This model missed our pass mark against published processes (70% of each outcome right, and temperatures within 50 K, better than guessing their median and 75% in order). So did an earlier version, whose cases guided its changes. It ran at its own doses, on flat faces, and is fitted to no case, but wasn't built blind to any. Growth counted, self-limited or not, at any temperature that the paper tried, unless one foreign solid stayed favoured. The figures are rev-vdW-DF2's. Its new cases are too few for a pass. Of 6 processes that grew the metal, it grew it in 3, but all of those are just old cases with one more dose. In 6 that grew an oxide or a nitride, it grew no metal, but nothing else either. For 7 precursors, its temperatures of decomposition were a mean 219 K from the published ones (42% of the absolute temperature; +162 K with its sign), or 120 K (23%; +40 K) if their carbon can become graphite, against 85 K for guessing their median. Many of the published ones are only upper bounds, and one is disputed. On the old cases, which are no test of the changes, it grew the metal in 19 of the 24 that did (RPBE in 4, and rev-vdW-DF2 in 2 if every adsorbate crowds every other), and wrongly in 3 of the 11 that didn't. It was off by 78 K (16%; +58 K) in 18 lowest reported temperatures of growth, against 47 K for guessing, and by 267 K (50%; +255 K) in 8 of decomposition, or 126 K (24%; +37 K) with graphite, against 86 K. Temperatures outside 50 to 650 °C count as those ends, and without graphite 9 of the 15 precursors didn't decompose below 650 °C. Most of the processes that grew the metal burn the ligands of Ru, Rh or Ir, and none confirms the model's growth from a chloride, or of a silicide or an aluminide.", "The model also missed our pass mark on published processes for Co, Cu, Ni, Pt, W and four nitrides, with no silicide or aluminide among them. They were listed beforehand, but the model was then changed after runs on closely related cycles, and a few weren't calculated. In rev-vdW-DF2 it grew the metal in 13 of 15 that did (7 if every adsorbate crowds every other, and 4 in RPBE), though two of those were only a Cu precursor's own decomposition. The count stayed at 13 until more of nitrogen's steps were added, which made it 14, but that came after these results had been seen, so the gain is no test. It grew the metal in just 2 of 12 more that had been set aside as poorer tests. It grew a conducting nitride in 2 of 10 that did, and only from 450 °C. Of 28 that gave an oxide, another nitride or nothing, it wrongly grew the conductor in 11 (4 with that crowding), and nothing in 14. With O₂ or O₃ as the only co-reactant, all 12 processes of Co, Cu, Ni and W really gave oxides, but it gave the metal in 7. It was off by a mean 122 K (23% of the absolute temperature; +89 K with its sign) in 11 lowest reported temperatures of growth, most of all on the nitrides, against 79 K for guessing their median. In 11 temperatures of decomposition, many only bounds and none on Cu or Ni, it was off by 264 K (51%; +264 K), or 135 K (26%; +84 K) with graphite, against 66 K. Those figures count as 650 °C the 2 that didn't grow below that, and the 7 that didn't decompose (1 with graphite).", "Against the tabulated enthalpies of 26 whole reactions of 12 precursors (halides, carbonyls and RuO₄), for each molecule of precursor, the mean absolute error was 1.57 eV (47% of the mean size) in rev-vdW-DF2, 1.59 (47%) in r²SCAN+rVV10, 1.94 (57%) in optB88-vdW and 1.76 (52%) in RPBE. Every one was too far uphill in every method, so the methods' spread doesn't show this error. VASP repeated three of them in all but RPBE, and was a further 0.05 to 0.36 eV uphill (2% to 13% of the error). In rev-vdW-DF2, 93 differences between them of over 0.3 eV (5.1 on average) were 15% off, and 95% had the right sign. So rev-vdW-DF2 missed our pass mark (0.5 eV and 15%). For 3 that burn two precursors' ligands, the mean absolute error was 5.53 eV (8.9% of the mean size) in rev-vdW-DF2, 4.46 (7.1%) in r²SCAN+rVV10, 5.67 (9.1%) in optB88-vdW and 4.88 (7.8%) in RPBE. So rev-vdW-DF2 missed our pass mark (the same).", "Against 15 barriers of small molecules on Ru, Rh, Ir and NiAl, derived from measurements (three are those of functionals that match molecular beams, one of them RPBE), the mean absolute error was 0.41 eV (46% of the mean size) in rev-vdW-DF2, 0.50 (55%) in r²SCAN+rVV10, 0.35 (39%) in optB88-vdW and 0.16 (18%) in RPBE. On average rev-vdW-DF2 put the 7 from the gas 0.56 eV (77%) too low, the 5 splittings on the surface 0.29 eV (31%) too low and the 3 recombinations 0.28 eV (22%) too high. In rev-vdW-DF2, 29 differences between them of over 0.2 eV (0.87 on average) were 58% off, and 86% had the right sign. So rev-vdW-DF2 missed our pass mark (0.2 eV and 25%, with differences under 50% off and 85% right in sign). RPBE met it. Trends between faces are barely tested. No measured case had a halogen, a precursor or a large ligand, or was on Mo or a silicide.", "Against 9 binding energies of H, O and small molecules on Ru, Rh and Ir, derived from measurements, the mean absolute error was 0.33 eV (29% of the mean size) in rev-vdW-DF2, 0.49 (43%) in r²SCAN+rVV10, 0.33 (29%) in optB88-vdW and 0.29 (25%) in RPBE. In rev-vdW-DF2, all of them were too strong. RPBE's error is mostly that of NH₃ and two alkanes, which it binds too weakly or not at all. In rev-vdW-DF2, 7 differences between them of over 0.2 eV (0.61 on average) were 25% off, and 100% had the right sign. So rev-vdW-DF2 missed our pass mark (0.2 eV and 25%, with differences under 50% off and 85% right in sign). Trends between faces are barely tested. No measured case had a halogen, a precursor or a large ligand, or was on Mo or a compound."], "this_network": {"fragments": 87, "steps": {"with a saddle": 145, "with an estimated top": 1}, "layers": 17}, "how_steps_are_given": "Each functional's list is the reaction energy and the barrier (electronic, in eV), and log10 of the rate constant per second at 200, 300 and 400 °C. All are for the bare face, and count from reactants that lie apart, so crowding changes them. A rate is the constant times each reactant's coverage, and a landing's is for one site at its dose's pressure. The bonds and the prefactor are rev-vdW-DF2's, and the prefactor goes with the electronic barrier at 300 °C. The lists of fastest steps rank only scissions, chosen transfers and desorption, and not additions or most other reverse steps, which may be faster.", "cycle": {"simulation": "rev-vdW-DF2's at 400 °C", "outcome": "no growth of Cu, with solid C favoured", "route": "A closed route for one unit of film, which doesn't run at any useful rate. It's pieced together from the commonest steps in any of that simulation's cycles, with a preference for taking up a co-reactant and for ordinary by-products.", "net": {"reaction": "Cu(acac)2(g) + 2/7 (CH3)3CNH2(g) → Cu(s) + 2 CH3CHO(g) + 16/7 CH3CCH(g) + 2/7 CO(g) + 2/7 NO(g) + 5/7 O2(g)", "electronic energy, and free energy at 200, 300 and 400 °C with each gas at 1 bar, in eV": {"rev-vdW-DF2": [8.99, 5.04, 4.32, 3.59], "r²SCAN+rVV10": [9.66, 5.71, 4.98, 4.26], "optB88-vdW": [8.95, 4.99, 4.27, 3.55], "RPBE": [7.72, 3.77, 3.04, 2.32]}, "agreement": "The functionals agree on the sign at 300 °C, where they differ by up to 1.94 eV, or 47% of its mean size.", "by_other_methods": {"about": "Enthalpy at 298 K, partly from measurement. The gases and the solid's free atoms are in each method, in Gaussians, with rev-vdW-DF2's vibrations. The atoms condense by their elements' measured enthalpies of sublimation (CRC Handbook, 2000), and a compound forms from its elements in rev-vdW-DF2. It has no spin–orbit coupling, whose lowering of a heavy atom would put deposition further downhill. No rate or simulation uses it. Against the tabulated enthalpies of 12 reductions of gaseous halides and oxides by H₂, the mean absolute error was 0.46 eV (20% of the mean size) in ωB97M-V, 0.55 (23%) in ωB97M(2) and 0.35 (15%) in CCSD(T). So ωB97M-V missed our pass mark (0.5 eV and 15%). On the 26 reactions by which the slabs' methods were checked, the mean absolute error was 0.72 eV (21% of the mean size) in ωB97M-V, 0.85 (25%) in ωB97M(2) and 0.32 (9.4%) in CCSD(T). On the 3 that burn ligands, the mean absolute error was 1.68 eV (2.7% of the mean size) in ωB97M-V, 1.68 (2.7%) in ωB97M(2) and 0.32 (2.1%) in CCSD(T) (on the 1 that gave a value). No scored case had Rh or Ir.", "enthalpy_at_25_°C_eV": {"ωB97M-V": 8.57, "ωB97M(2)": 8.34}}}, "doses": [{"dose": "Cu(acac)2", "sum": "Cu(acac)2(g) → Cu(s) + 2 CH3C(C)O* + 2 CH3CHO(g)", "steps": [{"step": "Cu(acac)2(g) → Cu(acac)2*", "rev-vdW-DF2": [-1.55, 0.0, 3.7, 3.7, 3.6], "r²SCAN+rVV10": [-2.0, 0.0, 3.7, 3.7, 3.6], "optB88-vdW": [-1.8, 0.0, 3.7, 3.7, 3.6], "RPBE": [0.94, 0.94, -11.4, -9.6, -8.2]}, {"step": "Cu(acac)2* → Cu(acac)* + acac*", "rev-vdW-DF2": [-0.04, 0.1, 11.4, 11.6, 11.7], "r²SCAN+rVV10": [-0.05, 0.1, 11.4, 11.6, 11.8], "optB88-vdW": [0.02, 0.11, 11.3, 11.5, 11.7], "RPBE": [-0.54, 0.0, 13.0, 13.1, 13.1], "bonds_at_the_saddle": "Cu–O 2.41 Å", "log10_prefactor": 12.5}, {"step": "Cu(acac)* → Cu* + acac*", "rev-vdW-DF2": [0.57, 0.67, 5.7, 7.0, 7.8], "r²SCAN+rVV10": [0.52, 0.65, 5.9, 7.1, 7.9], "optB88-vdW": [0.53, 0.62, 6.3, 7.4, 8.2], "RPBE": [0.96, 1.08, 1.3, 3.3, 4.7], "bonds_at_the_saddle": "Cu–O 2.54 Å", "log10_prefactor": 12.8}, {"step": "acac* → CH3C(CH)O* + CH3CO*", "times": "2", "rev-vdW-DF2": [1.1, 1.28, -0.8, 1.4, 3.1], "r²SCAN+rVV10": [1.03, 1.26, -0.6, 1.6, 3.2], "optB88-vdW": [1.2, 1.38, -1.9, 0.6, 2.3], "RPBE": [1.09, 1.5, -3.2, -0.5, 1.4], "bonds_at_the_saddle": "C–C 2.19 Å", "log10_prefactor": 12.7}, {"step": "CH3C(CH)O* → CH3C(C)O* + H*", "times": "2", "rev-vdW-DF2": [0.83, 1.45, -0.7, 1.8, 3.5], "r²SCAN+rVV10": [0.8, 1.48, -1.0, 1.5, 3.3], "optB88-vdW": [0.87, 1.5, -1.2, 1.3, 3.1], "RPBE": [0.86, 1.53, -1.5, 1.1, 2.9], "bonds_at_the_saddle": "C–H 1.86 Å", "log10_prefactor": 14.5}, {"step": "CH3CO* + H* → CH3CHO*", "times": "2", "rev-vdW-DF2": [-0.23, 0.57, 7.3, 8.3, 9.0], "r²SCAN+rVV10": [-0.03, 0.66, 6.4, 7.6, 8.4], "optB88-vdW": [-0.29, 0.6, 7.0, 8.1, 8.9], "RPBE": [-0.53, 0.59, 7.1, 8.2, 8.9], "bonds_at_the_saddle": "C–H 1.55 Å", "log10_prefactor": 13.4}, {"step": "CH3CHO* → CH3CHO(g)", "times": "2", "rev-vdW-DF2": [0.36, 0.36, 12.5, 13.0, 13.1], "r²SCAN+rVV10": [0.53, 0.53, 10.7, 11.5, 12.0], "optB88-vdW": [0.41, 0.41, 12.0, 12.5, 12.9], "RPBE": [-0.14, 0.0, 13.0, 13.1, 13.1], "log10_prefactor": 16.1}, {"step": "Cu* → Cu(s)", "reaction_energy_eV": {"rev-vdW-DF2": -0.81, "r²SCAN+rVV10": -0.97, "optB88-vdW": -0.76, "RPBE": -0.7}}]}, {"dose": "(CH3)3CNH2", "sum": "2/7 (CH3)3CNH2(g) + 2 CH3C(C)O* → 16/7 CH3CCH(g) + 2/7 CO(g) + 2/7 NO(g) + 5/7 O2(g)", "steps": [{"step": "(CH3)3CNH2(g) → (CH3)3CNH2*", "times": "2/7", "rev-vdW-DF2": [-0.9, 0.0, 5.0, 4.9, 4.9], "r²SCAN+rVV10": [-1.12, 0.0, 5.0, 4.9, 4.9], "optB88-vdW": [-0.99, 0.0, 5.0, 4.9, 4.9], "RPBE": [0.03, 0.03, -0.1, 0.2, 0.5]}, {"step": "(CH3)3CNH2* → CH3C(CH2)(CH3)NH2* + H*", "times": "2/7", "rev-vdW-DF2": [0.83, 1.48, -1.8, 0.7, 2.4], "r²SCAN+rVV10": [0.67, 1.42, -1.1, 1.3, 2.9], "optB88-vdW": [0.89, 1.58, -2.8, -0.2, 1.7], "RPBE": [1.1, 1.77, -4.9, -1.9, 0.2], "bonds_at_the_saddle": "C–H 1.77 Å", "log10_prefactor": 13.7}, {"step": "CH3C(CH2)(CH3)NH2* → CH3C(CH)(CH3)NH2* + H*", "times": "2/7", "rev-vdW-DF2": [0.62, 1.15, 2.1, 4.0, 5.4], "r²SCAN+rVV10": [0.46, 1.08, 2.8, 4.6, 5.9], "optB88-vdW": [0.71, 1.25, 1.1, 3.1, 4.6], "RPBE": [0.77, 1.31, 0.4, 2.6, 4.1], "bonds_at_the_saddle": "C–H 1.83 Å", "log10_prefactor": 14.1}, {"step": "CH3C(CH)(CH3)NH2* → CH3C(CH)CH3* + NH2*", "times": "2/7", "rev-vdW-DF2": [0.18, 1.17, 2.1, 4.2, 5.6], "r²SCAN+rVV10": [0.05, 1.2, 1.8, 3.9, 5.4], "optB88-vdW": [0.15, 1.11, 2.8, 4.7, 6.1], "RPBE": [0.09, 1.15, 2.4, 4.4, 5.8], "bonds_at_the_saddle": "C–N 2.23 Å", "log10_prefactor": 14.5}, {"step": "CH3C(CH)CH3* → CH3C(CH)CH2* + H*", "times": "2/7", "rev-vdW-DF2": [0.36, 1.09, 2.4, 4.1, 5.4], "r²SCAN+rVV10": [0.13, 1.01, 3.1, 4.8, 5.9], "optB88-vdW": [0.47, 1.17, 1.4, 3.4, 4.7], "RPBE": [0.69, 1.36, -0.5, 1.7, 3.3], "bonds_at_the_saddle": "C–H 1.72 Å", "log10_prefactor": 13.7}, {"step": "CH3C(CH)CH2* → CH3CCH* + CH2*", "times": "2/7", "rev-vdW-DF2": [1.06, 1.51, -2.4, 0.4, 2.3], "r²SCAN+rVV10": [0.94, 1.52, -2.4, 0.3, 2.3], "optB88-vdW": [1.1, 1.53, -2.5, 0.2, 2.2], "RPBE": [1.09, 1.59, -3.1, -0.3, 1.7], "bonds_at_the_saddle": "C–C 2.28 Å", "log10_prefactor": 13.7}, {"step": "CH3C(C)O* → CH3CC* + O*", "times": "2", "rev-vdW-DF2": [0.29, 1.14, 0.8, 2.9, 4.3], "r²SCAN+rVV10": [0.09, 1.06, 1.7, 3.6, 5.0], "optB88-vdW": [0.25, 1.13, 1.0, 3.0, 4.5], "RPBE": [0.43, 1.39, -1.8, 0.7, 2.5], "bonds_at_the_saddle": "C–O 1.89 Å", "log10_prefactor": 12.9}, {"step": "CH2* → CH* + H*", "times": "2/7", "rev-vdW-DF2": [0.42, 0.94, 3.5, 5.1, 6.2], "r²SCAN+rVV10": [0.36, 0.93, 3.6, 5.2, 6.3], "optB88-vdW": [0.44, 1.0, 2.9, 4.6, 5.8], "RPBE": [0.44, 1.01, 2.8, 4.5, 5.7], "bonds_at_the_saddle": "C–H 1.83 Å", "log10_prefactor": 13.4}, {"step": "CH3CCH* → CH3CCH(g)", "times": "16/7", "rev-vdW-DF2": [1.36, 1.36, 2.8, 5.2, 6.9], "r²SCAN+rVV10": [1.79, 1.79, -1.7, 1.5, 3.7], "optB88-vdW": [1.25, 1.25, 4.0, 6.2, 7.7], "RPBE": [0.47, 0.47, 12.3, 13.1, 13.1], "log10_prefactor": 17.2}, {"step": "NH2* + O* → NH* + OH*", "times": "2/7", "rev-vdW-DF2": [-0.15, 0.73, 6.7, 7.8, 8.5], "r²SCAN+rVV10": [-0.21, 0.75, 6.5, 7.6, 8.4], "optB88-vdW": [-0.13, 0.78, 6.1, 7.3, 8.2], "RPBE": [-0.05, 0.82, 5.8, 7.0, 7.9], "bonds_at_the_saddle": "N–H 1.33 Å, H–O 1.22 Å", "log10_prefactor": 14.2}, {"step": "CH* + O* → HCO*", "times": "2/7", "rev-vdW-DF2": [-0.6, 0.91, 3.5, 5.2, 6.4], "r²SCAN+rVV10": [-0.36, 1.05, 2.0, 4.0, 5.4], "optB88-vdW": [-0.63, 0.91, 3.6, 5.3, 6.5], "RPBE": [-0.82, 0.91, 3.5, 5.2, 6.4], "bonds_at_the_saddle": "C–O 1.96 Å", "log10_prefactor": 13.2}, {"step": "HCO* → CO* + H*", "times": "2/7", "rev-vdW-DF2": [-0.88, 0.21, 12.5, 12.7, 12.9], "r²SCAN+rVV10": [-0.99, 0.19, 12.8, 12.9, 13.1], "optB88-vdW": [-0.81, 0.29, 11.6, 12.0, 12.3], "RPBE": [-0.91, 0.2, 12.7, 12.9, 13.0], "bonds_at_the_saddle": "C–H 1.45 Å", "log10_prefactor": 14.6}, {"step": "CO* → CO(g)", "times": "2/7", "rev-vdW-DF2": [0.93, 0.93, 6.4, 7.9, 9.0], "r²SCAN+rVV10": [1.14, 1.14, 4.1, 6.1, 7.4], "optB88-vdW": [0.86, 0.86, 7.1, 8.5, 9.5], "RPBE": [0.47, 0.47, 11.2, 11.9, 12.4], "log10_prefactor": 16.1}, {"step": "CH3CC* + H* → CH3CCH*", "times": "2", "rev-vdW-DF2": [-0.48, 1.1, 2.6, 4.6, 6.0], "r²SCAN+rVV10": [-0.46, 1.26, 0.9, 3.2, 4.8], "optB88-vdW": [-0.43, 1.13, 2.2, 4.3, 5.7], "RPBE": [-0.37, 1.01, 3.5, 5.3, 6.6], "bonds_at_the_saddle": "C–H 1.43 Å", "log10_prefactor": 14.2}, {"step": "NH* + O* → OH* + N*", "times": "2/7", "rev-vdW-DF2": [0.68, 1.52, -1.7, 0.9, 2.8], "r²SCAN+rVV10": [0.68, 1.65, -3.1, -0.2, 1.8], "optB88-vdW": [0.69, 1.55, -2.0, 0.6, 2.5], "RPBE": [0.69, 1.5, -1.4, 1.1, 3.0], "bonds_at_the_saddle": "N–H 1.33 Å, H–O 1.24 Å", "log10_prefactor": 14.3}, {"step": "OH* → H* + O*", "times": "4/7", "rev-vdW-DF2": [0.57, 1.64, -2.6, 0.2, 2.1], "r²SCAN+rVV10": [0.5, 1.73, -3.5, -0.6, 1.4], "optB88-vdW": [0.58, 1.68, -3.0, -0.2, 1.8], "RPBE": [0.58, 1.62, -2.4, 0.3, 2.2], "bonds_at_the_saddle": "O–H 1.52 Å", "log10_prefactor": 14.6}, {"step": "N* + O* → NO*", "times": "2/7", "rev-vdW-DF2": [0.16, 1.71, -4.6, -1.4, 0.8], "r²SCAN+rVV10": [0.57, 1.94, -7.1, -3.5, -1.0], "optB88-vdW": [0.2, 1.71, -4.6, -1.4, 0.8], "RPBE": [-0.19, 1.64, -3.8, -0.8, 1.3], "bonds_at_the_saddle": "N–O 1.84 Å", "log10_prefactor": 13.6}, {"step": "NO* → NO(g)", "times": "2/7", "rev-vdW-DF2": [1.25, 1.25, 3.5, 5.7, 7.2], "r²SCAN+rVV10": [1.3, 1.3, 2.9, 5.2, 6.8], "optB88-vdW": [1.2, 1.2, 4.0, 6.1, 7.5], "RPBE": [0.66, 0.66, 9.8, 10.9, 11.6], "log10_prefactor": 16.7}, {"step": "2 O* → O2*", "times": "5/7", "rev-vdW-DF2": [2.51, 2.6, -13.6, -8.8, -5.4], "r²SCAN+rVV10": [2.81, 2.93, -17.1, -11.7, -7.9], "optB88-vdW": [2.51, 2.59, -13.5, -8.7, -5.3], "RPBE": [2.35, 2.48, -12.4, -7.8, -4.5], "bonds_at_the_saddle": "O–O 1.74 Å", "log10_prefactor": 14.1}, {"step": "O2* → O2(g)", "times": "5/7", "rev-vdW-DF2": [0.99, 0.99, 6.3, 8.0, 9.2], "r²SCAN+rVV10": [1.16, 1.16, 4.5, 6.6, 8.0], "optB88-vdW": [1.06, 1.06, 5.6, 7.4, 8.7], "RPBE": [0.18, 0.18, 13.0, 13.1, 13.1], "log10_prefactor": 16.8}]}]}, "competing_reactions": {"fastest_steps_of_each_reactant_and_ligand": {"Cu(acac)2*": [{"step": "Cu(acac)2* → Cu(acac)* + acac*", "values": "as above"}, {"step": "Cu(acac)2* + H* → Cu(acac)* + Hacac*", "note": "Its top is the highest of several saddles.", "rev-vdW-DF2": [-0.14, 0.66, 5.8, 7.0, 7.9], "r²SCAN+rVV10": [0.23, 0.85, 3.8, 5.3, 6.4], "optB88-vdW": [-0.08, 0.69, 5.5, 6.7, 7.6], "RPBE": [-0.96, 0.73, 5.1, 6.4, 7.4], "bonds_at_the_saddle": "Cu–O 2.03 Å, O–H 1.48 Å", "log10_prefactor": 12.8}, {"step": "Cu(acac)2* → Cu(acac)2(g)", "rev-vdW-DF2": [1.55, 1.55, 1.6, 4.4, 6.4], "r²SCAN+rVV10": [2.0, 2.0, -3.2, 0.4, 2.9], "optB88-vdW": [1.8, 1.8, -1.0, 2.2, 4.5], "RPBE": [-0.94, 0.0, 13.0, 13.1, 13.1], "log10_prefactor": 18.0}], "(CH3)3CNH2*": [{"step": "(CH3)3CNH2* → (CH3)3CNH2(g)", "rev-vdW-DF2": [0.9, 0.9, 8.1, 9.6, 10.6], "r²SCAN+rVV10": [1.12, 1.12, 5.8, 7.7, 9.0], "optB88-vdW": [0.99, 0.99, 7.2, 8.8, 10.0], "RPBE": [-0.03, 0.0, 13.0, 13.1, 13.1], "log10_prefactor": 17.6}, {"step": "(CH3)3CNH2* → CH3C(CH2)(CH3)NH2* + H*", "values": "as above"}], "acac*": [{"step": "acac* → CH3C(O)CHC(CH2)O* + H*", "rev-vdW-DF2": [0.44, 1.16, 1.4, 3.2, 4.5], "r²SCAN+rVV10": [0.18, 1.05, 2.5, 4.1, 5.3], "optB88-vdW": [0.57, 1.29, -0.1, 2.0, 3.5], "RPBE": [0.95, 1.57, -3.0, -0.4, 1.4], "bonds_at_the_saddle": "C–H 1.68 Å", "log10_prefactor": 13.4}, {"step": "acac* → CH3C(CH)O* + CH3CO*", "values": "as above"}]}, "the_precursor_alone": {"about": "One dose and purge of the precursor on the clean face at 400 °C, in rev-vdW-DF2's simulation.", "gases_given_off_less_taken_up_per_nm2": {"CH2CO(g)": 6.4, "Cu(acac)2(g)": -5.8, "Hacac(g)": 5.2, "H2O(g)": 2.4, "CH3CCH(g)": 2.2, "H2(g)": 0.94, "CO(g)": 0.016}, "left_on_each_nm2": {"CH3C(C)O*": 2.9, "CH2CC*": 1.2, "O*": 1.1, "CH3CC*": 0.085, "CH3C(CH)O*": 0.054}, "one_of_its_routes": "Cu(acac)2(g) → Cu(s) + 4/3 Hacac(g) + 2/3 CH3C(C)O* + 2/3 CH2CO(g)", "steps": [{"step": "Cu(acac)2(g) → Cu(acac)2*", "values": "as above"}, {"step": "Cu(acac)2* → Cu(acac)* + acac*", "values": "as above"}, {"step": "Cu(acac)* → Cu* + acac*", "values": "as above"}, {"step": "acac* → CH3C(O)CHC(CH2)O* + H*", "times": "2/3", "values": "as above"}, {"step": "CH3C(O)CHC(CH2)O* → CH3C(CH)O* + CH2CO*", "times": "2/3", "rev-vdW-DF2": [1.32, 1.32, 0.9, 3.3, 5.0], "r²SCAN+rVV10": [1.51, 1.53, -1.4, 1.4, 3.3], "optB88-vdW": [1.31, 1.31, 1.2, 3.5, 5.2], "RPBE": [0.72, 0.98, 4.5, 6.2, 7.5], "bonds_at_the_saddle": "C–C 2.54 Å", "log10_prefactor": 14.9}, {"step": "CH3C(CH)O* → CH3C(C)O* + H*", "times": "2/3", "values": "as above"}, {"step": "acac* + H* → Hacac*", "times": "4/3", "rev-vdW-DF2": [-0.1, 0.94, 4.2, 5.8, 7.0], "r²SCAN+rVV10": [0.28, 1.18, 1.6, 3.7, 5.2], "optB88-vdW": [-0.1, 0.99, 3.6, 5.4, 6.6], "RPBE": [-0.41, 1.01, 3.3, 5.1, 6.4], "bonds_at_the_saddle": "O–H 1.42 Å", "log10_prefactor": 14.1}, {"step": "Hacac* → Hacac(g)", "times": "4/3", "rev-vdW-DF2": [0.58, 0.58, 10.8, 11.7, 12.3], "r²SCAN+rVV10": [0.81, 0.81, 8.3, 9.7, 10.6], "optB88-vdW": [0.73, 0.73, 9.2, 10.4, 11.2], "RPBE": [-0.42, 0.0, 13.0, 13.1, 13.1], "log10_prefactor": 16.8}, {"step": "CH2CO* → CH2CO(g)", "times": "2/3", "rev-vdW-DF2": [0.39, 0.39, 12.1, 12.6, 13.0], "r²SCAN+rVV10": [0.55, 0.55, 10.4, 11.2, 11.8], "optB88-vdW": [0.42, 0.42, 11.7, 12.3, 12.7], "RPBE": [-0.16, 0.0, 13.0, 13.1, 13.1], "log10_prefactor": 16.0}, {"step": "Cu* → Cu(s)", "values": "as above"}]}, "by_thermodynamics": {"about": "Each reactant's most favourable overall reaction by itself or with the film, whatever its rate, among the calculated solids and this network's gases, by rev-vdW-DF2's free energy at 300 °C.", "Cu(acac)2": {"reaction": "Cu(acac)2(g) → Cu(s) + 9/2 C(s) + 2 CO2(g) + 7/2 CH4(g)", "electronic energy, and free energy at 200, 300 and 400 °C with each gas at 1 bar, in eV": {"rev-vdW-DF2": [-3.47, -6.43, -6.98, -7.52], "r²SCAN+rVV10": [-3.21, -6.17, -6.73, -7.27], "optB88-vdW": [-3.44, -6.4, -6.96, -7.5], "RPBE": [-3.61, -6.57, -7.13, -7.67]}, "agreement": "The functionals agree on the sign at 300 °C, where they differ by up to 0.40 eV, or 6% of its mean size."}, "(CH3)3CNH2": {"reaction": "(CH3)3CNH2(g) → 5/4 C(s) + 1/2 N2(g) + 11/4 CH4(g)", "electronic energy, and free energy at 200, 300 and 400 °C with each gas at 1 bar, in eV": {"rev-vdW-DF2": [-0.53, -2.19, -2.48, -2.77], "r²SCAN+rVV10": [-0.49, -2.15, -2.44, -2.73], "optB88-vdW": [-0.62, -2.29, -2.58, -2.87], "RPBE": [-0.92, -2.58, -2.88, -3.17]}, "agreement": "The functionals agree on the sign at 300 °C, where they differ by up to 0.44 eV, or 17% of its mean size."}}, "decomposition_in_the_gas": {"method": "Single points in Gaussian bases in our DFT code, on PBE0-D3(BJ) structures, for the single steps that a search with the learned potential OrbMol-v2 found likeliest. Saddles have transition-state theory's rates, and bonds that break without one a ceiling, from rejoining at every collision. The rates are for 10 Pa of the vapour in 100 Pa of N2, and are forward ones alone, so less is lost where the products rejoin. Surfaces, chains and routes of several steps aren't counted, and can be far faster. Against 5 measured rates of silanes' and aluminium alkyls' eliminations at high pressure, the rates were off by a mean factor of 18.1 in ωB97M-V, 19.8 in PBE0-D3(BJ) and 86.0 in r²SCAN-D4. As free-energy barriers, in ωB97M-V, 8 differences between them of over 0.2 eV (0.68 on average) were 29% off, and 100% had the right sign. So ωB97M-V missed our pass mark (tenfold, with differences under 50% off and 85% right in sign). No transition metal's rate was checked, nor the slowing at low pressure. These rates aren't in the simulation.", "Cu(acac)2": {"fastest_at_400_°C": "Cu(acac)2 → Cu(acac) + acac", "log10 of a ceiling on the calculated channels' forward rate per second at 200, 300 and 400 °C": {"ωB97M-V": [-11.2, -6.0, -2.1], "PBE0-D3(BJ)": [-11.6, -6.8, -3.0], "r²SCAN-D4": [-8.2, -4.2, -1.4], "ωB97M(2)": [-9.2, -4.1, -0.4]}}, "(CH3)3CNH2": {"fastest_at_400_°C": "(CH3)3CNH2 → CH3C(CH3)NH2 + CH3", "log10 of a ceiling on the calculated channels' forward rate per second at 200, 300 and 400 °C": {"ωB97M-V": [-17.9, -11.6, -7.0], "PBE0-D3(BJ)": [-16.1, -9.9, -5.6], "r²SCAN-D4": [-13.8, -7.9, -3.9], "ωB97M(2)": [-18.6, -12.3, -7.6], "CCSD(T)": [-18.3, -11.8, -7.1]}}}}, "simulated_growth": {"about": "Simulated every 25 °C. Growth is the metal's atoms a nm² in the last cycle, and counts from 0.15. It's unlimited, as in chemical vapour deposition, if it's over 30 or if a dose of the precursor by itself still deposits over a quarter as much after 200 to 1,900 s of it, on the shared steps, which lack any traps or routes that this cycle's add. That deposit may then still be changing, by tenfold or more. What one reactant deposits otherwise is named at about that share, and etching is a net loss of the metal. Such rates assume an endless supply of gas. Self-limited growth needn't be saturated, since the cycle may clear the residues that stop a reactant by itself. A window is where growth is self-limited, the metal's share of the deposit is within 9 at.% of the film's, the precursor doesn't go on depositing with its residues, and no foreign solid is named. One is named only if it's favoured at the end of every dose (in unlimited growth, of the precursor's), among the elements and the incomplete set of compounds, nearly all binary, that were calculated. The face also has to hold over one atom a nm² of each of its foreign elements, even if only in whole ligands, so a solid may be favoured within a window too. Of several, the one that gains most for each of its atoms is named, though another may be more stable. Where the cycles swing, and no solid passes that test in all of them, one that passes it in over half of them is named. All four functionals put every checked deposition from a halide, a carbonyl or RuO4 too far uphill, by about half of its enthalpy's mean size, so a lack of growth, or etching, may be false even where they agree.", "doubt": "As the precursor lands, a ligand already lets go of much of its hold on the metal, so its binding includes that, and its first barriers aren't those of the whole molecule. Whether a search finds such a form is partly chance, and can make similar precursors' binding differ by over 2 eV. The precursor's carbon has no sink in the model's main runs, so any that stays shuts the face, and limits the growth by assumption. A lack of deposition by the precursor alone, or a window's upper end, is therefore no sign that it's stable. In the other limit, if its carbon can also become graphite with no barrier, which may be too easy, the precursor alone first goes on depositing at 450 °C in rev-vdW-DF2. Only bare C atoms and chains become graphite, so any other fragments can jam the face, and delay that by over 100 K.", "rev-vdW-DF2": {"outcomes": {"50 to 250 °C": "no growth of Cu", "275 to 625 °C": "no growth of Cu, with solid C favoured", "650 °C": "unlimited growth, with solid C favoured"}, "°C": [100, 150, 200, 250, 300, 350, 400], "Cu in a cycle": [0.0073, 0, 0, 0, 0, 0, 0], "Cu from the precursor alone, with no sink for its carbon": [0, 0.023, 0, 0, 0, 0.013, 0], "Cu from the precursor alone, if its residues can form solids, and its carbon graphite, with no barrier": [0, 0.023, 0, 0, 0, 0.013, 0], "still_changing_in_the_last_cycle": "125 and 475 to 500 °C", "where_the_layer_swings_from_cycle_to_cycle_so_that_the_last_ones'_mean_is_given": "525 °C", "C left in broken ligands by its first dose": [0.7, 4.1, 11, 17, 17, 14, 13], "at_400_°C_where_the_cycles_give_no_growth": {"left_on_each_nm2": {"CH3C(C)O*": 5.1, "CH2CC*": 0.54, "C2*": 0.25}, "most_limiting_step": "CH2* → CH* + H*, in the dose and purge of (CH3)3CNH2. Its barrier on the bare face is 0.94 eV. Made ten times faster both ways, it raises the growth a few cycles later from 0.00069 to 0.017, the most of 17 tried that pile up no residue. Over the last 20 of 200 more cycles the mean growth is 0.0033 with that haste, and 0.00099 without."}}, "r²SCAN+rVV10": {"outcomes": {"50 to 125 °C": "no growth of Cu", "150 to 625 °C": "no growth of Cu, with solid C favoured", "650 °C": "no growth of Cu, with solid C favoured; the precursor by itself deposits more if its residues can form Cu4O3"}, "°C": [100, 150, 200, 250, 300, 350, 400], "Cu in a cycle": [0, 0, 0, 0, 0, 0, 0], "Cu from the precursor alone, with no sink for its carbon": [0, 0, 0.015, 0, 0, 0, 0.0055], "Cu from the precursor alone, if its residues can form solids, and its carbon graphite, with no barrier": [0, 0, 0.015, 0, 0, 0, 0.0079], "still_changing_in_the_last_cycle": "475 to 525 °C", "C left in broken ligands by its first dose": [6.8, 13, 16, 13, 17, 17, 16], "at_400_°C_where_the_cycles_give_no_growth": {"left_on_each_nm2": {"CH3C(C)O*": 4.3, "CH2CC*": 1.2, "C2*": 0.28}, "most_limiting_step": "CH2* → CH* + H*, in the dose and purge of (CH3)3CNH2. Its barrier on the bare face is 0.93 eV. Made ten times faster both ways, it raises the growth a few cycles later from 0.00017 to 0.0052, the most of 18 tried that pile up no residue. Over the last 20 of 200 more cycles the mean growth is 0.0041 with that haste, and 0.0005 without."}}, "optB88-vdW": {"outcomes": {"50 to 300 °C": "no growth of Cu", "325 to 625 °C": "no growth of Cu, with solid C favoured", "650 °C": "no growth of Cu, with solid C favoured; the precursor by itself deposits more if its residues can form Cu2O"}, "°C": [100, 150, 200, 250, 300, 350, 400], "Cu in a cycle": [0, 0.0057, 0, 0, 0, 0, 0], "Cu from the precursor alone, with no sink for its carbon": [0, 0.022, 0, 0, 0, 0.019, 0.014], "Cu from the precursor alone, if its residues can form solids, and its carbon graphite, with no barrier": [0, 0.022, 0, 0, 0, 0.022, 0.019], "still_changing_in_the_last_cycle": "150 and 475 to 525 °C", "C left in broken ligands by its first dose": [0.034, 0.45, 4.9, 16, 17, 15, 12], "at_400_°C_where_the_cycles_give_no_growth": {"left_on_each_nm2": {"CH3C(C)O*": 5.5, "C2*": 0.24, "CH2CC*": 0.17}, "most_limiting_step": "CH2* → CH* + H*, in the dose and purge of (CH3)3CNH2. Its barrier on the bare face is 1.00 eV. Made ten times faster both ways, it raises the growth a few cycles later from 0.00088 to 0.0033, the most of 15 tried that pile up no residue. Over the last 20 of 200 more cycles the mean growth is 0.0017 with that haste, and 0.00078 without."}}, "RPBE": {"outcomes": {"50 to 650 °C": "no growth of Cu"}, "°C": [100, 150, 200, 250, 300, 350, 400], "Cu in a cycle": [0, 0, 0, 0, 0, 0, 0], "Cu from the precursor alone, with no sink for its carbon": [0, 0, 0, 0, 0, 0, 0], "Cu from the precursor alone, if its residues can form solids, and its carbon graphite, with no barrier": [0, 0, 0, 0, 0, 0, 0], "C left in broken ligands by its first dose": [0, 0, 0, 0, 0, 0, 0], "at_400_°C_where_the_cycles_give_no_growth": {"left_on_each_nm2": {}, "most_limiting_step": "Cu(acac)2* → Cu(acac)* + acac*, in the dose and purge of Cu(acac)2. Its barrier on the bare face is 0.00 eV. Made ten times faster both ways, it raises the growth a few cycles later from 8.5e-08 to 1.4e-07, the most of 25 tried that pile up no residue. Over the last 20 of 200 more cycles the mean growth is 1.4e-07 with that haste, and 8.5e-08 without."}}, "rev-vdW-DF2, if every adsorbate crowds every other": {"50 to 275 °C": "no growth of Cu", "300 to 650 °C": "no growth of Cu, with solid C favoured"}}, "one_simulated_cycle": {"about": "Cycle 100 of rev-vdW-DF2's simulation at 400 °C, on each nm². Only the largest amounts are given.", "doses": [{"dose": "Cu(acac)2", "gases_given_off_less_taken_up": {}, "left_after_its_purge": {"CH3C(C)O*": 5.1, "CH2CC*": 0.54, "C2*": 0.25}}, {"dose": "(CH3)3CNH2", "gases_given_off_less_taken_up": {}, "left_after_its_purge": {"CH3C(C)O*": 5.1, "CH2CC*": 0.54, "C2*": 0.25}}]}, "simulated_window_up_to_400_°C": {"rev-vdW-DF2": "none", "r²SCAN+rVV10": "none", "optB88-vdW": "none", "RPBE": "none", "agreement": "No functional has one.", "rev-vdW-DF2, if every adsorbate crowds every other": "none"}}